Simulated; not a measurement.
{"formula": "Ba4ZrV3O12", "space_group": "C2", "property": "magnetic ground state among collinear orders", "method": {"name": "r²SCAN+U (U = 1 eV on V)", "program": "dft", "known_error": "On oxides and halides with a U in our tests, it told rightly whether a magnet has a net moment or is an antiferromagnet in 158 of 184, missed measured ordered moments by 0.3 μB on average, and gave an order to 10 of 11 that really have none. Its competing phases and elements may have used any of our builds. Put on one zero, their energies agreed within 0.13 meV per atom in nine of ten, but about one magnetic run in fifty ended in another state."}, "notes": ["The moments are spins alone, and a site's is that within a sphere whose radius is about 0.4 of its atom's shortest bond.", "A label such as V1 counts that element's sites, in the structure's order.", "A U can give moments to a compound with one d electron that really has none, as it does the metal SrVO₃, and VO₂, whose ions really pair.", "With a U, an order of the d orbitals can distort a crystal far more than it really does."], "caution": "Some of these results are doubtful; see the notes after them.", "values": {"magnetic_order": "antiferromagnetic", "kind_of_order_is_decided_in_this_method": true, "net_moment_μB_per_formula_unit": 0.0, "site_moments_μB": {"V1": [0.71, -0.71], "V2": [0.74, -0.74], "O5": [0.04, -0.04], "O3": [0.03, -0.03], "O1": [0.04, -0.04]}, "list_of_orders": [{"order": "spins opposed in none of the V1–V2 pairs at 2.55 Å, all of the V2–V2 pairs at 5.47 Å and none at 5.49 Å", "energy_meV_per_magnetic_atom": -2.7}, {"order": "spins opposed in none of the V1–V2 pairs at 2.55 Å, none of the V2–V2 pairs at 5.47 Å and all at 5.49 Å", "energy_meV_per_magnetic_atom": -0.1}, {"order": "parallel spins", "energy_meV_per_magnetic_atom": 0}, {"order": "the ground state's order (spins opposed in all of the V1–V2 pairs at 2.55 Å, all of the V2–V2 pairs at 5.47 Å and none at 5.49 Å)", "energy_meV_per_magnetic_atom": 8.2}]}, "structure": {"cell": {"a": 10.052, "b": 5.797, "c": 9.961, "beta": 108.31}, "sites": [["Ba", "4c", 0.1315, 0, 0.3942], ["Ba", "4c", 0.2164, 0.4836, 0.1519], ["Zr", "2a", 0, 0.9873, 0], ["V", "2b", 0, 0.5155, 0.5], ["V", "4c", 0.0951, 0.4828, 0.7712], ["O", "4c", 0.0395, 0.7166, 0.867], ["O", "4c", 0.0437, 0.2343, 0.8737], ["O", "4c", 0.1081, 0.4869, 0.38], ["O", "4c", 0.1211, 0.7264, 0.6284], ["O", "4c", 0.1219, 0.2792, 0.6363], ["O", "4c", 0.2116, 0.9767, 0.1187]], "relaxed_in": "r²SCAN+U (U = 1 eV on V)", "starting_structure": "a calculated one from the Open Quantum Materials Database"}, "ground_state": {"method": "r²SCAN+U", "program": "dft", "energy_above_hull_meV_per_atom": 44}, "notes_on_the_results": {"notes": ["By their coarse meshes of k-points, the list's energies can be several meV off.", "The crystal's relaxation began in space group R-3m with 20 atoms in the primitive cell, and didn't keep that symmetry.", "The lowest calculated mixture of competing phases rests on the fitted energy of V, with which that metal's compounds are usually off by 0.1 eV for each of its atoms, and seldom by over 0.3. Alloys and other metal-rich compounds of V are left out in r²SCAN+U, and one of them might lower the mixture.", "Spins are opposed in all of the V1–V2 pairs at 2.57 Å.", "This is the lowest state found from 13 collinear starts. The list's distances and energies, per V, are from rougher runs with fewer k-points, on the structure relaxed from parallel spins. With the two compared states relaxed and with the full k-points, this state lies 25 meV per V below parallel spins. The order that is lowest in the list ends 22 meV per V above this one. The list leaves out further states, from +2.9 up.", "This order ends lower than in the list, after a relaxation that strains the crystal by up to 1.2% and shifts atoms by up to 0.11 Å.", "The electrons with a U may settle in several states, and this is the lowest that a search found in this cell. The orbitals with a U have less symmetry than the starting structure, and the atoms were free to follow. A run that starts from free atoms' orbitals, with high parallel spins, ends instead in a metal. That lies 15 meV per atom above the lowest state that a search of the orbitals finds, with both on a starting guess that a learned potential had relaxed and DFT hadn't."]}}